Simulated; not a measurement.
{"subject": "A step of wet etching: the Si–N bond of Si(NHSiH₃)₂(NH₂)–NH₂, attacked in water by HF₂⁻, with 3 further water molecules", "context": "The cluster is a free molecule that stands for one site of silicon nitride, with no lattice to hold it. The etchant is met in buffered and dilute HF. Clusters and etchants are crossed systematically, so this needn't be a workable etch, and one step's rate isn't a film's etch rate.", "cluster_smiles": "N[Si:1](N[SiH3])(N[SiH3])[NH2:2]", "etchant_smiles": "[F-:3].F", "numbered_atoms": "1 is the centre, 2 leaves it, and 3 or an atom like it attacks. Protons on N, O, S and halogens are free to move, so the names are of the starting forms.", "total_charge": -1, "method": {"search": "A learned potential (OrbMol-v2), with a correction for the solvent that we fitted to DFT, searched at random for the complexes, intermediates and saddles, with protons passing directly or by way of the other molecules. It kept only paths on which the named etchant breaks the named bond, though a water may bind the centre too, and which leave the cluster's other bonds whole. So an attack by another of the molecules, on another bond or on a capping group may be faster. Most of that search ran on a quicker network that we taught to copy the potential, which then refined the lowest. All structures are closed shells, so no path by way of radicals, or of the solid's own electrons and holes, was searched.", "structures_and_vibrations": "B3LYP-D4 in PySCF, in a C-PCM continuum of water with SMD's radii (but at least 2 Å for metals), then converged the lowest candidates, followed each saddle downhill to both its ends by relaxations in short steps, and gave the vibrations, by differences of its forces. Its basis is def2-SVP on H to F, and def2-TZVP on heavier atoms without the main groups' f functions, with diffuse functions on N, chalcogens and halogens. Every structure, vibration and energy here is from DFT or beyond. ", "energies": "Final energies are single points by PySCF, in the def2-TZVPD basis with density fitting, in SMD's continuum of water at 25 °C, with SMD18's radii for Br and I and at least 2 Å for each metal. Elements past Kr have def2's scalar-relativistic core potentials, and there is no other relativity, no spin–orbit coupling and no counterpoise correction. The second continuum is C-PCM, with 1.2 times the van der Waals radii (1.32 Å for H, and at least 2.4 Å for metals) and no surface tensions. The values in a vacuum are on the same structures. There most ions with two or more negative charges don't bind their last electrons, which only the basis holds in. CCSD(T) is a composite estimate of its basis limit in a vacuum, with ωB97M-V's solvation energy added: Hartree–Fock in quadruple zeta, MP2's correlation extrapolated from triple and quadruple zeta (both by PySCF), and Psi4's DLPNO-CCSD(T) less its local MP2 in triple zeta, with its normal cut-offs, but for a tight one on pairs and looser ones on triples. The bases are jun-cc-pV(n+d)Z for H, B to F and Al to Cl, cc-pwCVnZ for the d block, and aug-cc-pwCVnZ less its highest diffuse shell for the heavier p block, with core potentials from Cu on. The d block's outer cores and the heavier p block's d shells are correlated, and other cores are frozen. On 14 small reactions of ours, the local approximation was 0.014 eV (0.6% of their mean size) from canonical CCSD(T) on average, and at most 0.04 eV (3%), and bound every complex a little too weakly. ωB97M-V was repeated in def2-QZVPPD, as a check of the basis. Psi4 repeated ωB97M-V as a second code, with PCMSolver's IEF-PCM on the same spheres, in the median of five tilings. It began from PySCF's orbitals in a small basis, and took from PySCF SMD's surface tensions and any core potentials' integrals.", "charges_and_bond_orders": "Charges, Wiberg's bond orders (both in intrinsic atomic orbitals) and frontier levels are ωB97M-V's in SMD. Atoms are numbered by their lines in that point's own structure, and angles are in degrees.", "free_energies": "A free energy adds to each method's energy the zero-point and thermal terms of a rigid rotor and harmonic oscillator, with Grimme's free-rotor entropy for soft modes, at 1 mol/L. Each state is the lowest arrangement that was found for it, with no symmetry number or entropy of conformers, so values are for one bond. Changes of conformer and of hydrogen bonds, the moves of protons away from an intermediate's centre or within the reactants' and products' complexes, and a metal's uptake of water are all taken to be fast.", "barriers_and_rates": "The barrier is the largest rise in free energy along the path, from the separate reactants, their complex, or any intermediate that is reached before that rise's top. B3LYP-D4, with estimated thermal terms, judges which minima off the path are so reached. But where such a minimum seemed deep enough to raise the barrier, and its way in lay within about 30 kJ/mol of that top, ωB97M-V at 25 °C settles it for all methods. Every method's barrier is along the path that is lowest by ωB97M-V, which needn't be its own lowest. Rates are Eyring's, with no tunnelling or recrossing. The continuum is that of pure water at 25 °C at every temperature, which is a rough stand-in for a hot or concentrated bath, and its own entropy is counted in the energy. Bringing molecules together costs a gas's entropy here, so a barrier from the separate reactants probably grows too fast with temperature, by roughly 15 kJ/mol in 100 K, and these rates give no reliable activation energy."}, "known_errors": "These calculations missed their check against measurements, in every method. On 31 measured rates of molecules in water, ωB97M-V's barriers are 13 kJ/mol (17%) off on average, which is over a hundredfold in rate. It orders 49 of 53 clearly different pairs of molecules' rates rightly, but its differences are about as far off as the measured ones are large. Against 19 etch rates of Si, Ge and their compounds, each taken as one site's barrier, it's 27 kJ/mol (30%) off, and orders only 16 of 21 clear pairs rightly, so it doesn't predict selectivities. Its 22 activation energies are 30 kJ/mol (51%) too low on average. No molecule tested an oxidation, fluoride's attack on Si, or any bond of Si or Ge but Si–O, and nothing tested HfO₂, ZrO₂, a low-k film or any III–V compound but AlN. For Si–N bonds, ωB97M-V's barriers are 38 kJ/mol (40%) too low on average against six etch rates of silicon nitride, and they wrongly make it faster than silica in dilute HF. In our own tests, three new searches in place of the one, with an earlier and less thorough way of following them up, moved 102 barriers by 4 kJ/mol (6%) on average, 13 of them by over 10, and by at most 26. Converging and vibrating the structures again in a triple-zeta basis on every atom moved 21 smaller cases' barriers by 1.2 kJ/mol (1.4%) on average, and by at most 4. The forces leave out the grid's response. Adding it, on a finer grid, moved 34 structures' free energies by 0.3 kJ/mol on average (0.4% of a typical barrier), and by at most 3.", "separate_reactants": {"about": "The zero of every level is the cluster alone at 1 mol/L, and the etchant together with its waters at 1 mol/L, each in the continuum. The etchant's waters are arranged as in a further search, for forms with fewer hydrogen bonds, whose softer vibrations lower the free energy. ", "cluster": {"centre": "Si2", "centre's_charge": 1.74, "centre's_neighbours": [{"atoms": "Si2–N3", "group": "NH₂, which leaves", "length_ang": 1.723, "bond_order": 0.78, "charge": -1.05, "hydrogen_bonds_accepted": 0}, {"atoms": "Si2–N1", "group": "NH₂", "length_ang": 1.717, "bond_order": 0.82, "charge": -1.05, "hydrogen_bonds_accepted": 0, "angle_from_the_leaving_atom": 124}, {"atoms": "Si2–N4", "group": "NH(Si)", "length_ang": 1.727, "bond_order": 0.76, "charge": -1.2, "hydrogen_bonds_accepted": 0, "angle_from_the_leaving_atom": 103}, {"atoms": "Si2–N6", "group": "NH(Si)", "length_ang": 1.727, "bond_order": 0.76, "charge": -1.2, "hydrogen_bonds_accepted": 0, "angle_from_the_leaving_atom": 103}], "highest_filled_eV": -9.36, "lowest_empty_eV": 0.837}, "etchant_with_its_waters": {"molecules": "HF₂⁻ + 3 H₂O", "highest_filled_eV": -11.33, "imaginary_modes_counted_as_real_per_cm": ["52i"]}}, "mechanism": "associative: the centre takes a new group, and the bond breaks afterwards", "lowest_path_found": [{"point": "the reactants' complex", "molecules": "Si₃H₁₃N₄⁺ + 2 F⁻ + 3 H₂O", "free_energy_at_25_C_kJ_per_mol": {"ωB97M-V": 31.6, "PBE0-D3(BJ)": 22.0, "r²SCAN-D4": 18.4, "LC-ωPBE-D3(BJ)": 27.4, "CCSD(T)": 40.9, "ωB97M-V in C-PCM": 40.6}, "energy_without_thermal_terms_by_ωB97M-V_kJ_per_mol": -51.5, "centre": "Si2", "centre's_charge": 1.77, "centre's_neighbours": [{"atoms": "Si2–N7", "group": "NH₃, which leaves", "length_ang": 1.813, "bond_order": 0.59, "charge": -0.83, "hydrogen_bonds_accepted": 0}, {"atoms": "Si2–N1", "group": "NH₂", "length_ang": 1.71, "bond_order": 0.83, "charge": -1.02, "hydrogen_bonds_accepted": 1, "angle_from_the_leaving_atom": 105}, {"atoms": "Si2–N3", "group": "NH(Si)", "length_ang": 1.702, "bond_order": 0.81, "charge": -1.2, "hydrogen_bonds_accepted": 0, "angle_from_the_leaving_atom": 106}, {"atoms": "Si2–N5", "group": "NH(Si)", "length_ang": 1.702, "bond_order": 0.81, "charge": -1.19, "hydrogen_bonds_accepted": 0, "angle_from_the_leaving_atom": 108}]}, {"point": "saddle 1", "what": "Between the two ends of its descents, Si2–F8 forms.", "unstable_mode_per_cm": "86i", "that_mode_mostly_changes": ["Si2–F8"], "free_energy_at_25_C_kJ_per_mol": {"ωB97M-V": 42.4, "PBE0-D3(BJ)": 44.4, "r²SCAN-D4": 33.2, "LC-ωPBE-D3(BJ)": 45.4, "CCSD(T)": 52.7, "ωB97M-V in C-PCM": 56.6}, "energy_without_thermal_terms_by_ωB97M-V_kJ_per_mol": -48.0, "centre": "Si2", "centre's_charge": 1.75, "centre's_neighbours": [{"atoms": "Si2–N7", "group": "NH₂, which leaves", "length_ang": 1.717, "bond_order": 0.82, "charge": -1.0, "hydrogen_bonds_accepted": 1}, {"atoms": "Si2–N1", "group": "NH₃", "length_ang": 1.844, "bond_order": 0.55, "charge": -0.8, "hydrogen_bonds_accepted": 0, "angle_from_the_leaving_atom": 110}, {"atoms": "Si2–N3", "group": "NH(Si)", "length_ang": 1.707, "bond_order": 0.82, "charge": -1.17, "hydrogen_bonds_accepted": 0, "angle_from_the_leaving_atom": 126}, {"atoms": "Si2–N5", "group": "NH(Si)", "length_ang": 1.73, "bond_order": 0.77, "charge": -1.19, "hydrogen_bonds_accepted": 0, "angle_from_the_leaving_atom": 103}, {"atoms": "Si2–F8", "group": "F", "length_ang": 2.44, "bond_order": 0.12, "charge": -0.68, "hydrogen_bonds_accepted": 2, "angle_from_the_leaving_atom": 79}]}, {"point": "intermediate 1", "what": "an adduct", "molecules": "Si₃H₁₃N₄F + F⁻ + 3 H₂O", "free_energy_at_25_C_kJ_per_mol": {"ωB97M-V": -14.0, "PBE0-D3(BJ)": -11.9, "r²SCAN-D4": -24.2, "LC-ωPBE-D3(BJ)": -10.8, "CCSD(T)": -7.7, "ωB97M-V in C-PCM": -4.5}, "energy_without_thermal_terms_by_ωB97M-V_kJ_per_mol": -113.2, "note": "It's the same molecule as intermediate 2, but for its conformer and any protons away from the centre, with a like group named as the one that leaves. So no saddle need be crossed between them.", "centre": "Si2", "centre's_charge": 1.75, "centre's_neighbours": [{"atoms": "Si2–N7", "group": "NH₂, which leaves", "length_ang": 1.748, "bond_order": 0.76, "charge": -1.01, "hydrogen_bonds_accepted": 1}, {"atoms": "Si2–N1", "group": "NH₃", "length_ang": 1.996, "bond_order": 0.43, "charge": -0.77, "hydrogen_bonds_accepted": 0, "angle_from_the_leaving_atom": 89}, {"atoms": "Si2–N3", "group": "NH(Si)", "length_ang": 1.76, "bond_order": 0.7, "charge": -1.17, "hydrogen_bonds_accepted": 1, "angle_from_the_leaving_atom": 117}, {"atoms": "Si2–N5", "group": "NH(Si)", "length_ang": 1.74, "bond_order": 0.75, "charge": -1.18, "hydrogen_bonds_accepted": 0, "angle_from_the_leaving_atom": 124}, {"atoms": "Si2–F8", "group": "F", "length_ang": 1.741, "bond_order": 0.45, "charge": -0.63, "hydrogen_bonds_accepted": 0, "angle_from_the_leaving_atom": 92}]}, {"point": "intermediate 2", "what": "an adduct", "molecules": "Si₃H₁₃N₄F + F⁻ + 3 H₂O", "free_energy_at_25_C_kJ_per_mol": {"ωB97M-V": -14.4, "PBE0-D3(BJ)": -11.9, "r²SCAN-D4": -24.4, "LC-ωPBE-D3(BJ)": -10.3, "CCSD(T)": -8.4, "ωB97M-V in C-PCM": -7.2}, "energy_without_thermal_terms_by_ωB97M-V_kJ_per_mol": -113.5, "note": "It's the same molecule as intermediate 1, but for its conformer and any protons away from the centre, with a like group named as the one that leaves. So no saddle need be crossed between them.", "centre": "Si2", "centre's_charge": 1.75, "centre's_neighbours": [{"atoms": "Si2–N7", "group": "NH₃, which leaves", "length_ang": 1.997, "bond_order": 0.43, "charge": -0.77, "hydrogen_bonds_accepted": 0}, {"atoms": "Si2–N1", "group": "NH₂", "length_ang": 1.75, "bond_order": 0.75, "charge": -1.01, "hydrogen_bonds_accepted": 1, "angle_from_the_leaving_atom": 89}, {"atoms": "Si2–N3", "group": "NH(Si)", "length_ang": 1.755, "bond_order": 0.71, "charge": -1.18, "hydrogen_bonds_accepted": 1, "angle_from_the_leaving_atom": 89}, {"atoms": "Si2–N5", "group": "NH(Si)", "length_ang": 1.741, "bond_order": 0.75, "charge": -1.18, "hydrogen_bonds_accepted": 0, "angle_from_the_leaving_atom": 90}, {"atoms": "Si2–F8", "group": "F", "length_ang": 1.741, "bond_order": 0.45, "charge": -0.63, "hydrogen_bonds_accepted": 0, "angle_from_the_leaving_atom": 179}]}, {"point": "saddle 2", "what": "Between the two ends of its descents, Si2–N7 breaks.", "unstable_mode_per_cm": "101i", "that_mode_mostly_changes": ["Si2–N7"], "free_energy_at_25_C_kJ_per_mol": {"ωB97M-V": -2.5, "PBE0-D3(BJ)": 2.5, "r²SCAN-D4": -6.8, "LC-ωPBE-D3(BJ)": 6.4, "CCSD(T)": 3.2, "ωB97M-V in C-PCM": 6.4}, "energy_without_thermal_terms_by_ωB97M-V_kJ_per_mol": -79.1, "centre": "Si2", "centre's_charge": 1.81, "centre's_neighbours": [{"atoms": "Si2–N7", "group": "NH₃, which leaves", "length_ang": 2.721, "bond_order": 0.12, "charge": -0.84, "hydrogen_bonds_accepted": 0}, {"atoms": "Si2–N1", "group": "NH₂", "length_ang": 1.722, "bond_order": 0.8, "charge": -1.01, "hydrogen_bonds_accepted": 1, "angle_from_the_leaving_atom": 79}, {"atoms": "Si2–N3", "group": "NH(Si)", "length_ang": 1.707, "bond_order": 0.79, "charge": -1.2, "hydrogen_bonds_accepted": 0, "angle_from_the_leaving_atom": 83}, {"atoms": "Si2–N5", "group": "NH(Si)", "length_ang": 1.715, "bond_order": 0.78, "charge": -1.19, "hydrogen_bonds_accepted": 0, "angle_from_the_leaving_atom": 80}, {"atoms": "Si2–F8", "group": "F", "length_ang": 1.673, "bond_order": 0.54, "charge": -0.59, "hydrogen_bonds_accepted": 1, "angle_from_the_leaving_atom": 173}]}, {"point": "the products' complex", "molecules": "Si₃H₁₀N₃F₂⁻ + NH₃ + 3 H₂O", "free_energy_at_25_C_kJ_per_mol": {"ωB97M-V": -45.2, "PBE0-D3(BJ)": -37.0, "r²SCAN-D4": -53.5, "LC-ωPBE-D3(BJ)": -32.5, "CCSD(T)": -41.0, "ωB97M-V in C-PCM": -44.9}, "energy_without_thermal_terms_by_ωB97M-V_kJ_per_mol": -131.0, "centre": "Si2", "centre's_charge": 1.82, "centre's_neighbours": [{"atoms": "Si2–N7", "group": "NH₃, which leaves", "length_ang": 4.838, "bond_order": 0, "charge": -0.83, "hydrogen_bonds_accepted": 1}, {"atoms": "Si2–N1", "group": "NH₂", "length_ang": 1.757, "bond_order": 0.72, "charge": -1.01, "hydrogen_bonds_accepted": 1}, {"atoms": "Si2–N3", "group": "NH(Si)", "length_ang": 1.746, "bond_order": 0.73, "charge": -1.19, "hydrogen_bonds_accepted": 0}, {"atoms": "Si2–N5", "group": "NH(Si)", "length_ang": 1.745, "bond_order": 0.72, "charge": -1.18, "hydrogen_bonds_accepted": 0}, {"atoms": "Si2–F8", "group": "F", "length_ang": 1.763, "bond_order": 0.44, "charge": -0.64, "hydrogen_bonds_accepted": 1}, {"atoms": "Si2–F9", "group": "F", "length_ang": 1.761, "bond_order": 0.42, "charge": -0.64, "hydrogen_bonds_accepted": 0}]}], "barrier": {"at_25_C_kJ_per_mol": {"ωB97M-V": 42.4, "PBE0-D3(BJ)": 44.4, "r²SCAN-D4": 33.2, "LC-ωPBE-D3(BJ)": 45.4, "CCSD(T)": 52.7, "ωB97M-V in C-PCM": 56.6}, "range_over_the_methods_kJ_per_mol": 23.4, "that_range_as_percent_of_ωB97M-V's_barrier": 55, "by_ωB97M-V_it_runs": "from the separate reactants to saddle 1", "its_parts_by_ωB97M-V_kJ_per_mol": {"energy_in_a_vacuum": -2.1, "the_continuum": -46.0, "zero_point_energy": 25.3, "thermal_enthalpy": -7.5, "minus_T_times_entropy": 72.6}, "the_same_rise_by_the_structures'_B3LYP-D4_kJ_per_mol": 45.6, "the_same_rise_in_repeats_kJ_per_mol": {"ωB97M-V/def2-QZVPPD": 45.8, "ωB97M-V by Psi4": 41.9}}, "rates": [{"celsius": 25, "barrier_by_ωB97M-V_kJ_per_mol": 42.4, "log10_of_the_rate_per_second_with_1_mol_per_L_of_etchant": {"ωB97M-V": 5.4, "PBE0-D3(BJ)": 5.0, "r²SCAN-D4": 7.0, "LC-ωPBE-D3(BJ)": 4.8, "CCSD(T)": 3.6, "ωB97M-V in C-PCM": 2.9}, "log10_of_the_dilute_rate_constant_from_the_separate_reactants_by_ωB97M-V_L_per_mol_s": 5.4}, {"celsius": 80, "barrier_by_ωB97M-V_kJ_per_mol": 55.4, "log10_of_the_rate_per_second_with_1_mol_per_L_of_etchant": {"ωB97M-V": 4.7, "PBE0-D3(BJ)": 4.4, "r²SCAN-D4": 6.0, "LC-ωPBE-D3(BJ)": 4.2, "CCSD(T)": 3.1, "ωB97M-V in C-PCM": 2.6}}], "another_path": {"mechanism": "associative: the centre takes a new group, and the bond breaks afterwards", "points": ["the reactants' complex", {"point": "saddle 3", "what": "Between the two ends of its descents, Si2–F8 forms.", "unstable_mode_per_cm": "96i", "that_mode_mostly_changes": ["Si2–F8"], "free_energy_at_25_C_kJ_per_mol": {"ωB97M-V": 45.1, "PBE0-D3(BJ)": 48.3, "r²SCAN-D4": 36.9, "LC-ωPBE-D3(BJ)": 46.9, "CCSD(T)": 56.6, "ωB97M-V in C-PCM": 59.4}, "energy_without_thermal_terms_by_ωB97M-V_kJ_per_mol": -42.9, "centre": "Si2", "centre's_charge": 1.74, "centre's_neighbours": [{"atoms": "Si2–N7", "group": "NH₃, which leaves", "length_ang": 1.836, "bond_order": 0.56, "charge": -0.79, "hydrogen_bonds_accepted": 0}, {"atoms": "Si2–N1", "group": "NH₂", "length_ang": 1.698, "bond_order": 0.86, "charge": -1.03, "hydrogen_bonds_accepted": 0, "angle_from_the_leaving_atom": 108}, {"atoms": "Si2–N3", "group": "NH(Si)", "length_ang": 1.745, "bond_order": 0.74, "charge": -1.18, "hydrogen_bonds_accepted": 1, "angle_from_the_leaving_atom": 99}, {"atoms": "Si2–N5", "group": "NH(Si)", "length_ang": 1.707, "bond_order": 0.8, "charge": -1.17, "hydrogen_bonds_accepted": 0, "angle_from_the_leaving_atom": 114}, {"atoms": "Si2–F8", "group": "F", "length_ang": 2.456, "bond_order": 0.12, "charge": -0.68, "hydrogen_bonds_accepted": 2, "angle_from_the_leaving_atom": 73}], "other_imaginary_modes_counted_as_real_per_cm": ["18i"]}, "intermediate 2", "saddle 2", "the products' complex"], "barrier_at_25_C_kJ_per_mol": {"ωB97M-V": 45.1, "PBE0-D3(BJ)": 48.3, "r²SCAN-D4": 36.9, "LC-ωPBE-D3(BJ)": 46.9, "CCSD(T)": 56.6, "ωB97M-V in C-PCM": 59.4}}, "net_reaction": {"about": "That bond's reaction with the neutral reagent, between separate molecules in the continuum with no explicit water, each at 1 mol/L but for water, which is pure. Against eight measured equilibria, ωB97M-V's net reactions are 28 kJ/mol (109%) too favourable for the four in which HF replaces a borate's OH, and 6 (47%) off on average for the rest. Against the NBS tables (Wagman et al., J. Phys. Chem. Ref. Data 11, Suppl. 2, 1982), ωB97M-V in SMD hydrates a lone HF 14 kJ/mol (43%) too weakly, and a water 4 kJ/mol (16%) too strongly, which by itself makes the side with HF too high.", "smiles": "F + N[Si](N)(N[SiH3])N[SiH3] >> N + N[Si](F)(N[SiH3])N[SiH3]", "free_energy_at_25_C_kJ_per_mol": {"ωB97M-V": -92.9, "PBE0-D3(BJ)": -88.8, "r²SCAN-D4": -96.0, "LC-ωPBE-D3(BJ)": -90.0, "CCSD(T)": -91.0, "ωB97M-V in C-PCM": -95.4}, "energy_without_thermal_terms_by_ωB97M-V_kJ_per_mol": -88.1}, "starts_in_the_search": 9953, "series": ["Si–NH₂, with NH₂ or NHSiH₃ on the centre, in which what changes is the number of NHSiH₃ groups on the centre", "Si(NHSiH₃)₂(NH₂)–NH₂ with each etchant"], "structures_ang": {"the separate cluster": ["N -2.078 -1.458 -0.126", "Si -0.740 -0.382 -0.084", "N -0.831 1.268 -0.572", "N 0.408 -1.050 -1.188", "Si 1.712 -0.251 -1.990", "N -0.308 -0.267 1.584", "Si 0.581 0.983 2.375", "H -2.837 -1.350 0.543", "H -2.434 -1.792 -1.020", "H -0.946 1.498 -1.558", "H -1.343 1.936 0.000", "H 0.391 -2.064 -1.290", "H 2.580 0.507 -1.050", "H 2.537 -1.284 -2.667", "H 1.243 0.717 -3.017", "H -0.499 -1.092 2.153", "H 1.868 1.288 1.695", "H -0.177 2.261 2.452", "H 0.874 0.532 3.760"], "the reactants' complex": ["N -1.725 -1.482 0.965", "Si -0.386 -0.615 0.346", "N 1.164 -1.231 0.682", "Si 1.662 -2.862 0.972", "N -0.571 -0.362 -1.327", "Si 0.628 -0.608 -2.557", "N -0.476 1.002 1.160", "F -2.504 2.389 0.162", "F 1.446 2.547 0.198", "O 3.321 0.805 0.419", "O -0.555 3.341 -1.398", "O -4.019 0.252 0.187", "H -1.805 -1.611 1.974", "H -1.984 -2.346 0.489", "H 1.940 -0.548 0.640", "H 2.021 -3.105 2.395", "H 2.855 -3.186 0.149", "H 0.548 -3.771 0.610", "H -1.463 0.015 -1.650", "H 1.819 0.258 -2.368", "H -0.004 -0.281 -3.858", "H 1.102 -2.015 -2.586", "H -0.482 0.948 2.184", "H 0.342 1.616 0.870", "H -1.338 1.545 0.852", "H 2.633 1.530 0.335", "H 3.771 0.980 1.258", "H -1.323 3.014 -0.867", "H 0.231 3.079 -0.859", "H -3.504 1.102 0.150", "H -3.345 -0.401 0.473"], "saddle 1": ["N 0.570 0.195 -1.529", "Si 0.711 0.404 0.297", "N 0.581 2.070 0.648", "Si -0.710 3.204 0.411", "N 2.367 0.009 0.606", "Si 3.142 -1.523 0.806", "N -0.135 -0.861 1.090", "F -1.598 0.937 -0.286", "F -0.303 -2.088 -2.531", "O -0.066 -3.417 -0.292", "O -2.638 -0.981 -1.876", "O -3.509 0.541 1.455", "H -0.132 0.841 -1.904", "H 1.463 0.409 -1.985", "H 1.410 2.470 1.087", "H -0.100 4.500 0.845", "H -1.901 3.032 1.276", "H -1.116 3.415 -0.999", "H 3.021 0.784 0.487", "H 4.567 -1.270 1.137", "H 3.091 -2.371 -0.415", "H 2.519 -2.303 1.905", "H -1.149 -0.784 1.124", "H 0.221 -1.110 2.013", "H 0.274 -0.771 -1.874", "H -0.057 -2.612 0.273", "H -0.152 -3.017 -1.197", "H -2.304 -0.263 -1.289", "H -1.815 -1.449 -2.161", "H -3.474 1.283 2.075", "H -2.782 0.727 0.804"], "intermediate 1": ["N -0.445 0.968 -1.422", "Si -0.677 0.509 0.507", "N 0.232 -0.971 0.224", "Si 0.403 -2.234 1.395", "N 0.181 1.954 0.960", "Si 0.601 2.424 2.565", "N -2.405 0.448 0.249", "F -0.860 0.097 2.189", "F -0.445 -1.525 -2.619", "O 2.092 -1.001 -3.080", "O -2.731 -1.956 -1.359", "O 2.850 -0.082 -0.461", "H -0.605 0.132 -2.020", "H -1.062 1.719 -1.744", "H 0.159 -1.330 -0.736", "H 1.244 -1.811 2.542", "H 1.097 -3.364 0.717", "H -0.874 -2.773 1.935", "H 0.508 2.583 0.230", "H -0.570 2.693 3.441", "H 1.374 3.692 2.456", "H 1.461 1.438 3.270", "H -2.829 1.067 -0.440", "H -2.983 0.435 1.087", "H 0.512 1.271 -1.625", "H 2.405 -0.654 -2.219", "H 1.135 -1.218 -2.924", "H -2.697 -1.186 -0.742", "H -1.892 -1.860 -1.879", "H 2.866 0.883 -0.376", "H 1.956 -0.347 -0.124"], "intermediate 2": ["N -1.733 1.604 0.677", "Si -0.291 0.621 0.806", "N 0.682 0.436 -0.643", "Si 1.942 1.513 -1.126", "N 0.165 -0.213 2.264", "Si 1.225 0.384 3.484", "N -1.366 -0.960 0.230", "F 0.663 1.990 1.302", "F -1.312 -0.734 -2.539", "O -2.165 1.755 -2.186", "O 0.021 -2.929 -2.596", "O 1.761 -2.284 -0.489", "H -2.639 1.189 0.886", "H -1.684 2.526 1.106", "H 0.189 0.008 -1.435", "H 2.433 1.047 -2.453", "H 3.087 1.483 -0.183", "H 1.532 2.934 -1.295", "H -0.192 -1.152 2.427", "H 1.337 -0.679 4.521", "H 0.731 1.612 4.163", "H 2.600 0.675 2.998", "H -2.243 -1.075 0.745", "H -1.586 -0.906 -0.784", "H -0.601 -3.640 -2.384", "H -1.863 0.837 -2.401", "H -2.018 1.811 -1.210", "H -0.530 -2.089 -2.599", "H 1.179 -2.601 -1.217", "H 1.516 -1.334 -0.419", "H -0.840 -1.830 0.351"], "saddle 2": ["N -1.720 0.634 1.384", "Si -0.363 -0.337 0.959", "N 0.431 0.101 -0.486", "Si 2.087 -0.176 -0.870", "N 0.707 -1.039 2.102", "Si 0.907 -2.715 2.485", "N 0.855 1.910 1.894", "F -1.215 -1.720 0.556", "F -1.287 0.685 -2.757", "O -2.670 2.038 -0.968", "O -2.113 -1.748 -2.224", "O 0.507 1.529 -4.424", "H -2.541 0.120 1.705", "H -1.561 1.436 1.988", "H -0.166 0.388 -1.277", "H 2.472 -1.614 -0.852", "H 3.001 0.519 0.074", "H 2.336 0.348 -2.238", "H 1.277 -0.391 2.640", "H 2.062 -2.824 3.411", "H 1.182 -3.530 1.274", "H -0.284 -3.307 3.151", "H 0.514 2.652 1.279", "H 0.740 2.248 2.853", "H -1.847 -1.859 -1.296", "H -2.175 1.571 -1.688", "H -2.371 1.572 -0.152", "H -1.804 -0.832 -2.455", "H 1.356 1.302 -4.018", "H -0.176 1.198 -3.775", "H 1.861 1.842 1.726"], "the products' complex": ["N -1.559 0.405 -1.274", "Si -1.254 0.352 0.455", "N -2.296 1.186 1.582", "Si -3.679 0.547 2.373", "N 0.090 -0.597 1.034", "Si 0.078 -2.268 1.422", "N 3.431 -0.701 -0.125", "F -0.223 1.775 0.312", "F -2.279 -1.073 0.594", "O 0.483 -0.954 -2.671", "O 2.179 1.251 -3.269", "O 2.353 1.792 -0.616", "H -2.418 -0.042 -1.590", "H 2.912 -1.388 -0.678", "H -2.045 2.145 1.812", "H -3.397 -0.625 3.247", "H -4.227 1.621 3.250", "H -4.775 0.140 1.452", "H 0.989 -0.127 1.100", "H -0.286 -3.160 0.287", "H 1.462 -2.638 1.835", "H -0.820 -2.626 2.554", "H 3.417 -1.033 0.842", "H 1.074 -0.218 -2.935", "H 4.404 -0.750 -0.436", "H -0.238 -0.505 -2.148", "H -1.475 1.318 -1.718", "H 1.697 1.957 -3.723", "H 2.232 1.541 -2.319", "H 1.436 1.785 -0.270", "H 2.733 0.892 -0.379"], "saddle 3": ["N -1.487 -1.076 1.290", "Si -0.089 -0.342 0.664", "N 1.276 -0.966 1.554", "Si 2.069 -2.487 1.271", "N 0.388 -0.561 -0.960", "Si -0.575 -0.672 -2.395", "N -0.051 1.400 1.241", "F -1.825 0.851 -0.599", "F 1.593 2.819 -0.245", "O 3.390 1.059 0.550", "O -0.724 3.123 -1.560", "O -4.245 -0.038 -0.658", "H -1.402 -1.968 1.773", "H -2.404 -0.944 0.875", "H 1.299 -0.691 2.539", "H 3.042 -2.708 2.368", "H 2.787 -2.453 -0.027", "H 1.129 -3.640 1.228", "H 1.383 -0.736 -1.100", "H -0.834 0.597 -3.113", "H -1.848 -1.395 -2.174", "H 0.237 -1.502 -3.333", "H 0.210 1.482 2.230", "H 0.632 1.997 0.678", "H -0.978 1.819 1.120", "H 2.793 0.380 0.920", "H 2.772 1.758 0.212", "H -1.169 2.293 -1.265", "H 0.170 3.070 -1.143", "H -4.226 -0.784 -1.275", "H -3.311 0.315 -0.664"]}, "run_times": ["search by a learned potential (OrbMol-v2) plus a model of solvation (31 atoms): 1,079 s on 32 vCPUs (AMD EPYC).", "convergence of saddles, with the descents to their ends, by B3LYP-D4 in C-PCM water, in PySCF, 3 runs (31 atoms): 695 to 958 s each on 16 vCPUs (AMD EPYC, Intel Xeon).", "relaxation of the lowest candidates by B3LYP-D4 in C-PCM water, in PySCF, 4 runs (31 atoms): 413 to 809 s each on 16 vCPUs (AMD EPYC).", "vibrations by B3LYP-D4 in C-PCM water, in PySCF, 7 runs (31 atoms): 623 to 876 s each on 32 vCPUs (AMD EPYC).", "def2-TZVPD single points in PySCF, in four functionals in SMD water, and in ωB97M-V also in C-PCM and a vacuum, 7 runs (31 atoms): 606 to 905 s each on 8 vCPUs (AMD EPYC).", "search by a learned potential (OrbMol-v2) plus a model of solvation, 4 runs (12 to 19 atoms): 138 to 451 s each on 16 vCPUs (AMD EPYC).", "relaxation of the lowest candidates by B3LYP-D4 in C-PCM water, in PySCF, 2 runs (17 to 19 atoms): 163 to 219 s each on 8 vCPUs (AMD EPYC).", "vibrations by B3LYP-D4 in C-PCM water, in PySCF, 2 runs (17 to 19 atoms): 234 to 304 s each on 16 vCPUs (AMD EPYC).", "relaxation of the lowest candidates by B3LYP-D4 in C-PCM water, in PySCF, 6 runs (2 to 12 atoms): 12 to 130 s each on 4 vCPUs (AMD EPYC, Intel Xeon).", "vibrations by B3LYP-D4 in C-PCM water, in PySCF, 5 runs (2 to 12 atoms): 7 to 189 s each on 4 vCPUs (AMD EPYC, Intel Xeon).", "def2-TZVPD single points in PySCF, in four functionals in SMD water, and in ωB97M-V also in C-PCM and a vacuum, 6 runs (2 to 19 atoms): 11 to 300 s each on 4 vCPUs (AMD EPYC, Intel Xeon).", "search by a learned potential (OrbMol-v2) plus a model of solvation, 2 runs (2 to 4 atoms): 11 to 14 s each on 4 vCPUs (AMD EPYC).", "ωB97M-V/def2-QZVPPD single point in SMD water, in PySCF, 7 runs (31 atoms): 361 to 470 s each on 16 vCPUs (AMD EPYC, Intel Xeon).", "ωB97M-V/def2-QZVPPD single point in SMD water, in PySCF (19 atoms): 127 s on 8 vCPUs (AMD EPYC).", "ωB97M-V/def2-QZVPPD single point in SMD water, in PySCF (12 atoms): 67 s on 4 vCPUs (AMD EPYC)."]}